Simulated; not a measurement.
{"series": "The ions of TiOFₙ, in the gas", "what_changes": "the number of F ligands, n", "about": "These values are gathered from the members' own records, and the series may have further members that aren't given here. A pair of members is compared in the methods that have both. The methods disagree on it if two put it in opposite orders, each by more than any stated margin, and it's otherwise too close to tell if one is within that margin. Signs are counted likewise. A percentage is null where the mean size is within the margin. Agreement between methods doesn't show that they're right.", "quantities": [{"quantity": "the vertical ionisation energy, in eV", "methods_and_checks": ["Single points in PySCF, in a triple-zeta basis with diffuse functions (quadruple zeta for CCSD(T)), on ωB97X-D3(BJ) structures, with a shared spin–orbit shift and, unless the value is vertical, zero-point energy. A member may never have been made. The check that follows covers only the members that are marked as within it. On 24 measured vertical ionisation energies of transition metals' compounds (d⁰ and d¹⁰ halides and oxides, metallocenes and two carbonyls), ωB97M-V is off by a mean of 0.22 eV (2.3%), which passes the limit of 5% that was set beforehand, as do its trends."], "members": [{"member": "TiO", "ωB97M-V": 6.82, "PBE0-D3(BJ)": 7.01, "r²SCAN-D4": 7.03, "B2GP-PLYP-D3(BJ)": 6.79, "CCSD(T)": 6.83}, {"member": "TiOF", "note": "ωB97M-V is 0.48 eV from CCSD(T) for this value, so the main value is unsure. In r²SCAN-D4, TiOF slid away from the electronic state that it started in.", "ωB97M-V": 8.67, "PBE0-D3(BJ)": 8.63, "r²SCAN-D4": 8.39, "B2GP-PLYP-D3(BJ)": 8.12, "CCSD(T)": 8.19}, {"member": "TiOF2", "note": "ωB97M-V is 0.37 eV from CCSD(T) for this value, so the main value is unsure.", "ωB97M-V": 12.39, "PBE0-D3(BJ)": 12.24, "r²SCAN-D4": 12.06, "B2GP-PLYP-D3(BJ)": 12.79, "CCSD(T)": 12.76}], "agreement": {"margin": 0.05, "all methods": {"on_each_member's_sign": {"agree": 3, "disagree": 0}, "on_each_pair's_order": {"agree": 3, "disagree": 0}}, "PBE0-D3(BJ) against ωB97M-V": {"on_each_member's_sign": {"agree": 3, "disagree": 0}, "on_each_pair's_order": {"agree": 3, "disagree": 0}, "mean_difference": 0.0, "mean_absolute_difference_as_percent_of_the_mean_size": 1.4, "mean_absolute_difference_in_changes_between_members_as_percent_of_their_mean_size": 6.1}, "r²SCAN-D4 against ωB97M-V": {"on_each_member's_sign": {"agree": 3, "disagree": 0}, "on_each_pair's_order": {"agree": 3, "disagree": 0}, "mean_difference": -0.133, "mean_absolute_difference_as_percent_of_the_mean_size": 2.9, "mean_absolute_difference_in_changes_between_members_as_percent_of_their_mean_size": 9.7}, "B2GP-PLYP-D3(BJ) against ωB97M-V": {"on_each_member's_sign": {"agree": 3, "disagree": 0}, "on_each_pair's_order": {"agree": 3, "disagree": 0}, "mean_difference": -0.06, "mean_absolute_difference_as_percent_of_the_mean_size": 3.5, "mean_absolute_difference_in_changes_between_members_as_percent_of_their_mean_size": 17.1}, "CCSD(T) against ωB97M-V": {"on_each_member's_sign": {"agree": 3, "disagree": 0}, "on_each_pair's_order": {"agree": 3, "disagree": 0}, "mean_difference": -0.0333, "mean_absolute_difference_as_percent_of_the_mean_size": 3.1, "mean_absolute_difference_in_changes_between_members_as_percent_of_their_mean_size": 15.3}}}, {"quantity": "the adiabatic ionisation energy, in eV", "methods_and_checks": ["Single points in PySCF, in a triple-zeta basis with diffuse functions (quadruple zeta for CCSD(T)), on ωB97X-D3(BJ) structures, with a shared spin–orbit shift and, unless the value is vertical, zero-point energy. A member may never have been made. Each ion has the lowest form that any start reached. Other isomers weren't searched for, and may lie lower. The check that follows covers only the members that are marked as within it. On 23 measured adiabatic ionisation energies of transition metals' compounds (small oxides, carbonyls, Cp compounds and three monofluorides), ωB97M-V is off by a mean of 0.22 eV (2.9%), which passes the limit of 5% that was set beforehand, as do its trends."], "members": [{"member": "TiO", "note": "It's within the check.", "ωB97M-V": 6.77, "PBE0-D3(BJ)": 6.96, "r²SCAN-D4": 7.02, "B2GP-PLYP-D3(BJ)": 6.81, "CCSD(T)": 6.85}, {"member": "TiOF", "note": "In r²SCAN-D4, TiOF slid away from the electronic state that it started in.", "ωB97M-V": 7.96, "PBE0-D3(BJ)": 7.89, "r²SCAN-D4": 7.7, "B2GP-PLYP-D3(BJ)": 7.6, "CCSD(T)": 7.65}, {"member": "TiOF2", "ωB97M-V": 11.48, "PBE0-D3(BJ)": 11.35, "r²SCAN-D4": 11.22, "B2GP-PLYP-D3(BJ)": 11.82, "CCSD(T)": 11.77}], "agreement": {"margin": 0.05, "all methods": {"on_each_member's_sign": {"agree": 3, "disagree": 0}, "on_each_pair's_order": {"agree": 3, "disagree": 0}}, "PBE0-D3(BJ) against ωB97M-V": {"on_each_member's_sign": {"agree": 3, "disagree": 0}, "on_each_pair's_order": {"agree": 3, "disagree": 0}, "mean_difference": -0.00333, "mean_absolute_difference_as_percent_of_the_mean_size": 1.5, "mean_absolute_difference_in_changes_between_members_as_percent_of_their_mean_size": 6.8}, "r²SCAN-D4 against ωB97M-V": {"on_each_member's_sign": {"agree": 3, "disagree": 0}, "on_each_pair's_order": {"agree": 3, "disagree": 0}, "mean_difference": -0.09, "mean_absolute_difference_as_percent_of_the_mean_size": 2.9, "mean_absolute_difference_in_changes_between_members_as_percent_of_their_mean_size": 10.8}, "B2GP-PLYP-D3(BJ) against ωB97M-V": {"on_each_member's_sign": {"agree": 3, "disagree": 0}, "on_each_pair's_order": {"agree": 3, "disagree": 0}, "mean_difference": 0.00667, "mean_absolute_difference_as_percent_of_the_mean_size": 2.8, "mean_absolute_difference_in_changes_between_members_as_percent_of_their_mean_size": 14.9}, "CCSD(T) against ωB97M-V": {"on_each_member's_sign": {"agree": 3, "disagree": 0}, "on_each_pair's_order": {"agree": 3, "disagree": 0}, "mean_difference": 0.02, "mean_absolute_difference_as_percent_of_the_mean_size": 2.6, "mean_absolute_difference_in_changes_between_members_as_percent_of_their_mean_size": 12.7}}}, {"quantity": "the adiabatic electron affinity, in eV", "methods_and_checks": ["Single points in PySCF, in a triple-zeta basis with diffuse functions (quadruple zeta for CCSD(T)), on ωB97X-D3(BJ) structures, with a shared spin–orbit shift and, unless the value is vertical, zero-point energy. A member may never have been made. Each ion has the lowest form that any start reached. Other isomers weren't searched for, and may lie lower. The check that follows covers only the members that are marked as within it. On 36 measured adiabatic electron affinities of transition metals' compounds (mostly oxides and carbonyls, with only two halides), ωB97M-V is off by a mean of 0.20 eV (9.8%), which passes the limit of 12% that was set beforehand, as do its trends."], "members": [{"member": "TiO", "note": "It's within the check.", "ωB97M-V": 1.22, "PBE0-D3(BJ)": 1.04, "r²SCAN-D4": 0.93, "B2GP-PLYP-D3(BJ)": 1.1, "CCSD(T)": 1.32}, {"member": "TiOF", "note": "In r²SCAN-D4, TiOF slid away from the electronic state that it started in. The singlet of TiOF⁻ lies too close to its triplet to be sure of its spin.", "ωB97M-V": 1.31, "PBE0-D3(BJ)": 1.45, "r²SCAN-D4": 1.49, "B2GP-PLYP-D3(BJ)": 1.34, "CCSD(T)": 1.44}, {"member": "TiOF2", "ωB97M-V": 1.92, "PBE0-D3(BJ)": 1.88, "r²SCAN-D4": 1.82, "B2GP-PLYP-D3(BJ)": 1.69, "CCSD(T)": 1.78}], "agreement": {"margin": 0.05, "all methods": {"on_each_member's_sign": {"agree": 3, "disagree": 0}, "on_each_pair's_order": {"agree": 3, "disagree": 0}}, "PBE0-D3(BJ) against ωB97M-V": {"on_each_member's_sign": {"agree": 3, "disagree": 0}, "on_each_pair's_order": {"agree": 3, "disagree": 0}, "mean_difference": -0.0267, "mean_absolute_difference_as_percent_of_the_mean_size": 8.1, "mean_absolute_difference_in_changes_between_members_as_percent_of_their_mean_size": 45.7}, "r²SCAN-D4 against ωB97M-V": {"on_each_member's_sign": {"agree": 3, "disagree": 0}, "on_each_pair's_order": {"agree": 3, "disagree": 0}, "mean_difference": -0.07, "mean_absolute_difference_as_percent_of_the_mean_size": 12.8, "mean_absolute_difference_in_changes_between_members_as_percent_of_their_mean_size": 67.1}, "B2GP-PLYP-D3(BJ) against ωB97M-V": {"on_each_member's_sign": {"agree": 3, "disagree": 0}, "on_each_pair's_order": {"agree": 3, "disagree": 0}, "mean_difference": -0.107, "mean_absolute_difference_as_percent_of_the_mean_size": 8.5, "mean_absolute_difference_in_changes_between_members_as_percent_of_their_mean_size": 37.1}, "CCSD(T) against ωB97M-V": {"on_each_member's_sign": {"agree": 3, "disagree": 0}, "on_each_pair's_order": {"agree": 3, "disagree": 0}, "mean_difference": 0.03, "mean_absolute_difference_as_percent_of_the_mean_size": 8.3, "mean_absolute_difference_in_changes_between_members_as_percent_of_their_mean_size": 38.6}}}, {"quantity": "the peak of the total cross section for ionisation by electrons, in Å²", "methods_and_checks": ["The binary-encounter-Bethe (BEB) model, on PySCF's Hartree–Fock orbitals with its threshold moved to DFT's ionisation energy, or on G₀W₀'s levels from ωB97X-D3(BJ). Both have core potentials beyond Ne. On 1 measured peak cross section of a transition metal's compound, BEB on Hartree–Fock's levels is off by 0.30 Å² (2.0%), but that is too few to judge."], "members": [{"member": "TiO", "BEB on Hartree–Fock's levels": 5.77, "BEB on G₀W₀'s levels": 6.36}, {"member": "TiOF", "note": "In r²SCAN-D4, TiOF slid away from the electronic state that it started in.", "BEB on Hartree–Fock's levels": 6.18, "BEB on G₀W₀'s levels": 7.08}, {"member": "TiOF2", "BEB on Hartree–Fock's levels": 6.14, "BEB on G₀W₀'s levels": 7.24}], "agreement": {"BEB on G₀W₀'s levels against BEB on Hartree–Fock's levels": {"on_each_member's_sign": {"agree": 3, "disagree": 0}, "on_each_pair's_order": {"agree": 2, "disagree": 1}, "mean_difference": 0.863, "mean_absolute_difference_as_percent_of_the_mean_size": 14.3, "mean_absolute_difference_in_changes_between_members_as_percent_of_their_mean_size": 124.4}}}, {"quantity": "the mean static electronic polarisability, in Å³", "methods_and_checks": ["ωB97M-V without its VV10 term, in PySCF, with all electrons in x2c-TZVPPall and diffuse functions. The polarisability is the electronic part alone, from the dipole in small static fields. The check that follows covers only the members that are marked as within it. On 16 measured polarisabilities (of hydrides, halides, three metallocenes and OsO4), ωB97M-V is off by a mean of 0.31 Å³ (3.6%), which passes the limit of 6% that was set beforehand, as do its trends."], "members": [{"member": "TiO", "ωB97M-V": 13.7}, {"member": "TiOF", "note": "It has no value, since the dipole didn't change linearly with the field. In r²SCAN-D4, TiOF slid away from the electronic state that it started in."}, {"member": "TiOF2", "ωB97M-V": 4.68}]}]}